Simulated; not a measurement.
{"formula": "RbLiAg2Br4", "space_group": "I222", "property": "refractive index and optical absorption", "method": {"name": "r²SCAN+rVV10 by independent particles, moved to HSE06's gap, without excitons, local fields, phonons or spin–orbit coupling", "program": "dft", "known_error": "In our tests on 54 crystals with direct gaps over 1.2 eV, it missed the refractive index measured below the gap by 3% on average, while Abbe numbers were about a quarter too high, and absorption near the edge was often only half the measured."}, "notes": ["The onsets share the error of HSE06's gap. In our tests on 80 compounds of Cu or Ag, HSE06 missed the measured gap by 0.35 eV on average, and was usually too narrow.", "Coordinates of k are in the reciprocal axes of the conventional cell.", "The remaining notes are on the crystal's structure and ground state.", "r²SCAN+rVV10 puts Cu's and Ag's filled d levels too high, so such a compound's gap is typically 1 to 2 eV too narrow, and can close."], "caution": "Some of these results are doubtful; see the notes after them.", "structure": {"cell": {"a": 7.149, "b": 7.616, "c": 8.293}, "sites": [["Rb", "2a", 0, 0, 0], ["Li", "2c", 0, 0, 0.5], ["Ag", "4j", 0, 0.5, 0.1762], ["Br", "8k", 0.2076, 0.1967, 0.3368]], "relaxed_in": "r²SCAN+rVV10", "starting_structure": "a calculated one from the Alexandria database"}, "values": {"refractive_index_at_long_wavelengths": 1.9, "electronic_permittivity": 3.62, "refractive_index_at_589_nm": 1.96, "refractive_index_at_589_nm_by_polarisation": {"along a": 2.01, "along b": 1.98, "along c": 1.88}, "birefringence_at_long_wavelengths": 0.116, "birefringence_at_589_nm": 0.128, "abbe_number": null, "onset_of_direct_absorption_at_1_per_μm_eV": 3.75, "onset_above_band_gap_eV": 1.25, "onset_of_direct_absorption_at_10_per_μm_eV": 4.34, "direct_absorption_at_589_nm_per_μm": 0, "efficiency_of_an_ideal_solar_cell_0.5_μm_thick_by_direct_absorption_percent": 0.3}, "ground_state": {"method": "r²SCAN+rVV10", "program": "dft", "energy_above_hull_meV_per_atom": 27, "magnetic_order": "none"}, "notes_on_the_results": {"notes": ["Every transition is moved up by 0.83 eV, which makes the least direct gap 3.68 eV, as in HSE06. The band gap in HSE06 is 2.51 eV, and without phonons nothing is absorbed between the two.", "The transition across r²SCAN+rVV10's least direct gap, at a point near k = (0, 0, 0.38), is weak: its Kane energy 2|p|²/m is 0.23 eV, as a mean over polarisations (0.00 along a, 0.00 along b and 0.68 along c). The first transition at that point whose mean Kane energy is 1 eV or more lies 1.13 eV higher.", "Some polarisation reaches 1 per μm at 3.69 eV, and at 3.96 eV all of them do, a spread of 0.27 eV. By axis, it is first reached at 3.96 eV along a, 3.87 eV along b and 3.69 eV along c.", "Up to 11 eV, the mean ε₂, smoothed by 0.1 eV, has peaks of 2.9 at 4.6 eV, 3.4 at 5.8 eV, 2.9 at 7.0 eV and 4.1 at 10.0 eV.", "The mean index rises by 0.0463 from 656 to 486 nm, for an Abbe number of 20.7, which doesn't count, since with phonons the crystal would absorb some of that light across its indirect gap.", "Sunlight (AM1.5G) offers 6.1 mA/cm² above the band gap of 2.51 eV, of which a film 500 nm thick on a mirror, with no reflection at its front, absorbs 0.1 by direct transitions. With only the radiative loss of a perfect absorber with that gap, a film's efficiency would be 0.3%. With so indirect a gap a real film also absorbs with a phonon's help, as silicon does, and could be far more efficient."]}, "run_times": {"this_property": ["HSE06 single point with band energies (8 atoms, 45 k-points, bands at 2 k-points): 16 s on 16 vCPUs (Intel Xeon).", "r²SCAN+rVV10 single point with independent-particle optics (8 atoms, 72 k-points, 36-point k-mesh for the optics, 80 bands, k·p interpolation between the k-points): 55 s on 4 vCPUs (Intel Xeon).", "r²SCAN+rVV10 single point with independent-particle optics (8 atoms, 72 k-points, 1 k-point for the optics, 18 empty bands): 28 s on 4 vCPUs (Intel Xeon).", "Together these used 9.8 vCPU-minutes."]}}